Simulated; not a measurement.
{"formula": "ZrMnP", "space_group": "Pnma", "property": "thermal expansion", "method": {"name": "the quasi-harmonic approximation to first order (Grüneisen's relation), by finite displacements in r²SCAN", "program": "The DFT code for the forces and stresses, with our own scripts for the phonons and their sums", "known_error": "In our test of r²SCAN on 24 metals, mostly elements, the mean coefficient near 300 K was typically 10% from the measured one, and nine in ten were within 27%, while along an axis r²SCAN and PBEsol differed by up to 7 × 10⁻⁶/K in seven metals, and by 17 in a layered one."}, "notes": ["The phonons are frozen waves at 2 special wavevectors, in supercells of up to 24 atoms, with the crystal pulled and pushed by up to 0.8%.", "The modes and the stiffness are kept as at 0 K, so above 300 K a real crystal's coefficient usually rises further than these do.", "The full quasi-harmonic approximation, which lets the crystal soften as it swells, is no surer than the first order. Here the full approximation takes each frequency as a straight line in the strain. In our test on seven cubic crystals, a fifth to a third of its rise over the first-order value came from that simplification.", "In our test, a finer set of wavevectors typically moved the Grüneisen parameter of a group of modes by under 0.1, but by up to 0.4, and its mean frequency by up to 6%.", "The listed modes are at the volume of 0 K, and their Grüneisen parameters are for pressure from all sides. A single mode's is less sure than a group's, above all at a low frequency.", "In a metal the axes are much less sure than their mean.", "Left out are defects, melting and other changes of phase, and any anharmonicity beyond the modes' shift with strain.", "The spins are held in their order of 0 K at every temperature, so the change of volume as that order is lost, as in Invar, is left out too, as is their heat capacity.", "Heat's excitation of an ion's low-lying d or f levels isn't calculated, so where such levels are unequally filled the axes can be far off.", "In our test of r²SCAN on magnetic metals, the mean coefficient was 1% too high for Fe, 18% too high for Co, 19% too low for Ni (against values from memory), and 2.4 times the measured one for Cr, which is near its Néel point.", "A mean coefficient is over the directions, and at one temperature unless a range is named. The bulk moduli are Reuss's bound. Those at 0 and 300 K are the static lattice's at those temperatures' volumes, so they have only the softening that comes from swelling. The modes are grouped by frequency, and their Grüneisen parameters are weighted by heat capacity. Those, the thermal pressures and any compliances are at the volume of 0 K with zero-point motion, and the mean coefficient is the thermal pressure over three times the modulus there.", "Wavevectors q are in the reciprocal axes of the conventional cell.", "The remaining notes are on the crystal's structure and ground state.", "r²SCAN can give a metal moments that are too large, or that the real one lacks, and can choose the wrong order."], "caution": "The crystal's structure or ground state is in some doubt; see the notes after the results.", "values": {"mean_linear_expansion_at_300_K_1e-6_per_K": 10.8, "expansion_by_axis_at_300_K_1e-6_per_K": {"a": 10.3, "b": 10.0, "c": 12.0}, "thermal_pressure_by_axis_at_300_K_MPa_per_K": {"a": 4.8, "b": 4.9, "c": 4.5}, "compliances_at_0_K_per_TPa": {"S11": 4.37, "S22": 4.86, "S33": 4.6, "S12": -1.71, "S13": -0.52, "S23": -1.23}, "mean_linear_expansion_by_temperature_1e-6_per_K": {"100 K": 5.2, "200 K": 9.3, "300 K": 10.8, "400 K": 11.4, "500 K": 11.8, "700 K": 12.3, "1000 K": 12.9, "1300 K": 13.3}, "mean_linear_expansion_from_300_to_1000_K_1e-6_per_K": 12.1, "fully_quasi_harmonic_expansion_at_300_K_1e-6_per_K": 11.5, "electrons_part_of_expansion_1e-6_per_K": 0.4, "mean_gruneisen_parameter_at_300_K": 1.87, "mean_frequency_by_third_of_the_modes_cm-1": {"lowest": 155, "middle": 215, "highest": 344}, "gruneisen_parameter_by_third_of_the_modes": {"lowest": 1.7, "middle": 1.9, "highest": 1.8}, "part_of_mean_expansion_by_third_of_the_modes_1e-6_per_K": {"lowest": 3.5, "middle": 3.7, "highest": 3.1}, "thermal_pressure_at_300_K_MPa_per_K": 4.7, "zero_point_swelling_percent_of_volume": 0.59, "volume_at_300_K_Å3_per_atom": 14.98, "density_at_300_K_g_per_cm3": 6.54, "static_bulk_modulus_GPa": 149, "bulk_modulus_at_0_K_GPa": 144, "bulk_modulus_at_300_K_GPa": 140, "heat_capacity_at_constant_pressure_at_300_K_J_per_K_mol_atoms": 22.9, "specific_heat_at_300_K_J_per_g_K": 0.387, "electrons_part_of_heat_capacity_J_per_K_mol_atoms": 0.2, "calculated_wavevectors": [{"at": "q = (1/2, 0, 0)", "percent_of_zone": 50.0, "modes_as_cm-1_and_gruneisen_parameter": [[97, 1.7], [97, 1.7], [113, 1.8], [113, 1.8], [149, 2.3], [149, 2.3], [151, 1.6], [151, 1.6], [172, 2.28], [172, 2.28], [174, 1.59], [174, 1.59], [184, 1.93], [184, 1.93], [205, 1.9], [205, 1.9], [217, 1.54], [217, 1.54], [224, 1.96], [224, 1.96], [236, 2.13], [236, 2.13], [240, 2.14], [240, 2.14], [287, 2.06], [287, 2.06], [322, 1.88], [322, 1.88], [356, 1.74], [356, 1.74], [359, 1.75], [359, 1.75], [360, 1.77], [360, 1.77], [367, 1.73], [367, 1.73]]}, {"at": "q = (1/2, 1/2, 0)", "percent_of_zone": 50.0, "modes_as_cm-1_and_gruneisen_parameter": [[155, 1.4], [155, 1.4], [155, 1.4], [155, 1.4], [164, 1.6], [164, 1.6], [164, 1.6], [164, 1.6], [183, 1.89], [183, 1.89], [183, 1.89], [183, 1.89], [192, 1.61], [192, 1.61], [192, 1.61], [192, 1.61], [213, 1.98], [213, 1.98], [213, 1.98], [213, 1.98], [231, 2.0], [231, 2.0], [231, 2.0], [231, 2.0], [311, 2.07], [311, 2.07], [311, 2.07], [311, 2.07], [349, 1.84], [349, 1.84], [349, 1.84], [349, 1.84], [381, 1.62], [381, 1.62], [381, 1.62], [381, 1.62]]}]}, "structure": {"cell": {"a": 6.451, "b": 3.631, "c": 7.586}, "sites": [["Zr", "4c", 0.033, 0.25, 0.1761], ["Mn", "4c", 0.1346, 0.25, 0.5598], ["P", "4c", 0.2652, 0.25, 0.8721]], "relaxed_in": "r²SCAN", "starting_structure": "a calculated one from the Materials Project"}, "ground_state": {"method": "r²SCAN", "program": "dft", "energy_above_hull_meV_per_atom": 0, "magnetic_order": "ferromagnetic", "kind_of_order_is_decided_in_this_method": false}, "notes_on_the_results": {"notes": ["The wavevectors were chosen by the learned potential PET-OMat, which gives 9.4 × 10⁻⁶/K for the mean coefficient at 300 K, on a structure that the potential relaxed and DFT didn't. In our tests such a set typically missed a denser one's mean coefficient by 1%, and one time in ten by 4%, and an axis by three times as much.", "No mode at these wavevectors has a negative Grüneisen parameter.", "In DFT the crystal has no imaginary mode at the wavevectors that were calculated for these numbers, near the volume that zero-point motion gives it. The electrons are smeared by 0.25 eV, which can hide an instability that comes from states near the Fermi level. The crystal is stable throughout the zone in the learned potential PET-OMat, on a structure that the potential relaxed and DFT didn't.", "A separate calculation of its harmonic spectrum, by frozen waves, found no imaginary mode at its own wavevectors.", "The remaining notes are on the crystal's structure and ground state.", "Learned potentials relaxed some other structures of this formula and put them higher, and DFT didn't calculate them, so one may still be lower.", "The magnetic order is undecided, since the lowest states are too close to rank with confidence."]}, "run_times": {"this_property": ["The learned potential PET-OMat, relaxation, and quasi-harmonic phonons in supercells (12-atom unit cell): 92 s on 4 vCPUs (AMD EPYC).", "r²SCAN single point, 94 runs (spin-polarised): from 10 s (12 atoms, 320 k-points) to 3.6 min (24 atoms, 84 k-points) on 16 vCPUs, summing to 82 min.", "Together these used 22 vCPU-hours."]}}